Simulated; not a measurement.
{"formula": "USb2O6", "space_group": "C2/m", "property": "refractive index and optical absorption", "method": {"name": "r²SCAN+rVV10 by independent particles, moved to HSE06's gap, without excitons, local fields, phonons or spin–orbit coupling", "program": "dft", "known_error": "In our tests on 54 crystals with direct gaps over 1.2 eV, it missed the refractive index measured below the gap by 3% on average, while Abbe numbers were about a quarter too high, and absorption near the edge was often only half the measured."}, "notes": ["The onsets share the error of HSE06's gap. In our three tests on gaps that end in an empty f level, HSE06 without spin–orbit coupling lay 0 to 1.1 eV above the measured optical gap.", "The remaining notes are on the crystal's structure and ground state.", "Where empty 5f levels set the gap, that in r²SCAN+rVV10 can be far narrower than a hybrid functional's, and we haven't tested it against measurement.", "With spin–orbit coupling a gap in r²SCAN+rVV10 is usually too narrow, so it needn't be nearer the real one than the gap without."], "caution": "Some of these results are doubtful; see the notes after them.", "values": {"refractive_index_at_long_wavelengths": 2.2, "electronic_permittivity": 4.85, "refractive_index_at_589_nm": 2.29, "refractive_index_at_589_nm_by_polarisation": {"at 23° from c": 2.21, "at 37° from a": 2.3, "along b": 2.36}, "birefringence_at_long_wavelengths": 0.133, "birefringence_at_589_nm": 0.149, "abbe_number": null, "onset_of_direct_absorption_at_1_per_μm_eV": 3.15, "onset_above_band_gap_eV": 0.55, "onset_of_direct_absorption_at_10_per_μm_eV": 3.52, "direct_absorption_at_589_nm_per_μm": 0, "efficiency_of_an_ideal_solar_cell_0.5_μm_thick_by_direct_absorption_percent": 3.5}, "structure": {"cell": {"a": 13.542, "b": 3.975, "c": 5.054, "beta": 103.96}, "sites": [["U", "2a", 0, 0, 0], ["Sb", "4i", 0.3085, 0, 0.2646], ["O", "4i", 0.0837, 0, 0.3402], ["O", "4i", 0.1962, 0, 0.9039], ["O", "4i", 0.4321, 0, 0.1277]], "relaxed_in": "r²SCAN+rVV10", "starting_structure": "a measured one from the Crystallography Open Database"}, "ground_state": {"method": "r²SCAN+rVV10", "program": "dft", "energy_above_hull_meV_per_atom": 7, "magnetic_order": "none"}, "notes_on_the_results": {"notes": ["Every transition is moved up by 1.18 eV, which makes the least direct gap 2.60 eV, as in HSE06. That is also its band gap.", "The transition across r²SCAN+rVV10's least direct gap, at Γ, is forbidden or nearly so: its Kane energy 2|p|²/m is under 0.01 eV. The first transition at that point whose mean Kane energy is 1 eV or more lies 2.82 eV higher.", "Direct absorption that is under 1 per μm, but can still matter in a thick piece, begins at the least direct gap of 2.60 eV.", "Some polarisation reaches 1 per μm at 3.11 eV, and at 3.56 eV all of them do, a spread of 0.45 eV. The first polarisation lies at 8° from a and the last at 41° from c, 71° apart.", "Up to 10 eV, the mean ε₂, smoothed, has peaks of 1.7 at 3.7 eV, 3.9 at 5.2 eV, 5.8 at 7.4 eV and 5.5 at 8.7 eV.", "The mean index rises by 0.0788 from 656 to 486 nm, for an Abbe number of 16.4, which doesn't count, since the crystal absorbs at or near those wavelengths.", "Sunlight (AM1.5G) offers 5.0 mA/cm² above the band gap of 2.60 eV, of which a film 500 nm thick on a mirror, with no reflection at its front, absorbs 1.7. With only the radiative loss of a perfect absorber with that gap, a film's efficiency would be 3.5%.", "Local fields would lower the index and the absorption most for light polarised perpendicular to its layers. In our tests on four layered semiconductors, that index less the one within the layers was 0.2 to 0.6 too high, so a large birefringence may be half the real one, and a small one many times too small or of the wrong sign. With an empty 5f shell, the real absorption can begin far under HSE06's gap. UO₃'s begins about 1 eV under it (Wei et al., Chem. Sci. 16, 6744, 2025), and uranyl salts absorb from 2.5 eV (Skrodzki et al., Sci. Rep. 8, 11629, 2018), though our HSE06 gives UO₂F₂ a gap of 5.0 eV. If p, d or f levels of uranium and Sb form a band edge, spin–orbit coupling mixes them, which can brighten a weak or forbidden transition, though not one that parity forbids, and can shrink the spread between polarisations. r²SCAN+rVV10 misplaces the f levels of uranium, so the transitions from or to them are unreliable.", "Spin–orbit coupling, which is left out, narrows the least direct gap by 0.15 eV, and may move the onsets by as much."]}, "run_times": {"this_property": ["HSE06 single point with band energies (9 atoms, 120 k-points, bands at 4 k-points): 91 s on 16 vCPUs (AMD EPYC).", "r²SCAN+rVV10 single point with independent-particle optics, 2 runs (9 atoms, 144 k-points): 33 s (1 k-point for the optics, 25 empty bands) and 3.8 min (41 empty bands) on 4 vCPUs (AMD EPYC).", "Together these used 42 vCPU-minutes."]}}